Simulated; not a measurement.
{"formula": "Hf7TiO16", "space_group": "P1", "property": "large polarons", "method": {"name": "r²SCAN, by Fröhlich's model and Feynman's solution of it, from the band masses, the Born charges and the vibrations at Γ", "program": "dft", "known_error": "In our tests on six simple semiconductors and halides, the electrons' coupling lay within 20% of the value that follows from measurements in five (listed by Devreese, arXiv:cond-mat/0004497) and was half of it in CuCl (whose measured phonon we took from memory), and holes, edges of d or f bands and compounds of Pb, Bi or Po weren't tested."}, "notes": ["Spin–orbit coupling is left out. Where the edge is made of the p, d or f levels of Hf, it can change a mass severalfold, and the other values change with the mass.", "Masses are in electron masses, at the polar phonons' energy from each band edge, and α is the Fröhlich coupling. The model leaves out short-range forces, which can trap a carrier whatever its α.", "The remaining notes are on the crystal's structure and ground state.", "In a wide-gap oxide of Ti, V, Nb, Ta, Mo or W, the gap in r²SCAN is typically 0 to 15% below the measured edge of absorption, by our tests."], "values": {"electron_frohlich_coupling": null, "electron_polaron_binding_meV": null, "electron_polaron_mass_m_e": null, "hole_frohlich_coupling": 3.37, "hole_polaron_binding_meV": 261, "hole_polaron_mass_m_e": 5.0, "mean_longitudinal_polar_phonon_meV": 74}, "structure": {"cell": {"a": 7.06, "b": 7.124, "c": 7.235, "alpha": 118.87, "beta": 119.17, "gamma": 90.49}, "sites": [["Hf", "1a", 0, 0, 0], ["Hf", "1a", 0.0075, 0.5163, 0.0634], ["Hf", "1a", 0.0269, 0.5351, 0.5632], ["Hf", "1a", 0.4781, 0.4805, 0.4979], ["Hf", "1a", 0.4913, 0.5043, 0.9958], ["Hf", "1a", 0.5164, 0.0303, 0.5565], ["Hf", "1a", 0.9709, 0.9864, 0.4948], ["Ti", "1a", 0.5167, 0.0335, 0.071], ["O", "1a", 0.0901, 0.3517, 0.2545], ["O", "1a", 0.1578, 0.5201, 0.8902], ["O", "1a", 0.1704, 0.915, 0.8098], ["O", "1a", 0.2937, 0.1664, 0.6597], ["O", "1a", 0.3516, 0.706, 0.3921], ["O", "1a", 0.3646, 0.1249, 0.3001], ["O", "1a", 0.3793, 0.6273, 0.7487], ["O", "1a", 0.4819, 0.3355, 0.1593], ["O", "1a", 0.5891, 0.8594, 0.2433], ["O", "1a", 0.6491, 0.0246, 0.9026], ["O", "1a", 0.6568, 0.4096, 0.7998], ["O", "1a", 0.8001, 0.6686, 0.6678], ["O", "1a", 0.8363, 0.2129, 0.3938], ["O", "1a", 0.8638, 0.6293, 0.3029], ["O", "1a", 0.8755, 0.1294, 0.7555], ["O", "1a", 0.9851, 0.8443, 0.1669]], "relaxed_in": "r²SCAN", "starting_structure": "an ordered model of a disordered alloy, made by putting other elements into a structure from the Materials Project or the Crystallography Open Database and relaxing it with the learned potential PET-OMat"}, "ground_state": {"method": "r²SCAN", "program": "dft", "energy_above_hull_meV_per_atom": 38, "magnetic_order": "none"}, "notes_on_the_results": {"notes": ["ε∞ is 4.94 and ε₀ is 26.1, and 1/ε∞ − 1/ε₀, as a mean over directions, is 0.164. The longitudinal polar modes that screen most lie between 42 and 97 meV.", "Electrons: the conductivity mass is 13, and α uses ⟨√m⟩² = 14. Summed over the polar modes, α is 8.53, and with a mean phonon of 74 meV the length √(ħ/2mω) is 1.9 Å. The polaron is bound by 783 meV, and its mass is 820. The polaron's binding and mass are unsure, since so strongly coupled a carrier may well trap itself and hop, which a large polaron's model doesn't describe. None of these numbers for the electrons counts as a value, since in r²SCAN another valley, or a flat stretch of the band, lies within 0.05 eV of their edge, and the model leaves that out.", "Holes: the conductivity mass is 1.9, and α uses ⟨√m⟩² = 2.2. Summed over the polar modes, α is 3.37, and with a mean phonon of 74 meV the length √(ħ/2mω) is 4.8 Å. The polaron is bound by 261 meV, and its mass is 5.0. With the band's anisotropy, the coupling is taken to add to the polaron's mass as α = 4.07 would in a round band. By direction and band, the masses run from about 0.95 to 5.5 or more, so one mass stands for them only roughly. So heavy a carrier, with so short a length, may really be a small polaron, which this model doesn't describe."]}, "run_times": {"this_property": ["r²SCAN DFPT Γ-point phonons, permittivity and Born charges with their ground state (24 atoms, 48 k-points, 48-point k-mesh for the density and further k-points of its own for the field's response): 3.3 min on 16 vCPUs (AMD EPYC).", "r²SCAN single point with band energies, 4 runs (24 atoms, 48 k-points): from 15 s (bands at 7 k-points) to 85 s (bands at 392 k-points) on 16 vCPUs, summing to 3.2 min.", "Together these used 1.8 vCPU-hours."]}}